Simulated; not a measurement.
{"formula": "ScRhAu2", "space_group": "P4/mmm", "property": "surface energy and work function", "of": {"face": "(0 0 1)", "terminations": ["ScRh, with 2 Au at 2.11 Å beneath it as cut", "2 Au, with ScRh at 2.11 Å beneath it as cut"]}, "method": {"name": "r²SCAN on a slab", "program": "dft", "known_error": "In our r²SCAN tests, work functions were 0.2 eV too low on average and up to 0.7 (37 faces of 16 crystals), and five elements' mean surface energies within 21% of measurement; compounds' are untested."}, "notes": ["The surface stress is rough: in our test on one face of a metal, it went from 0.8 to 1.9 N/m with the mesh and the thickness.", "The cut breaks 25.5 Rh–Au (2.89 Å) and 25.5 Sc–Au (2.89 Å) bonds per nm², for the two new faces together.", "The slab's two sides differ, so its energy and stress are their means, and any pair of numbers is in the order of the terminations.", "The slab is bare and stoichiometric. A learned potential (PET-OMat) chose its cut and starting positions, from which r²SCAN relaxed it, with its middle held. A reconstruction may have been missed, and no other thickness was tried.", "The values leave out spin–orbit coupling."], "structure": {"cell": {"a": 3.958, "c": 4.225}, "sites": [["Sc", "1a", 0, 0, 0], ["Rh", "1c", 0.5, 0.5, 0], ["Au", "2e", 0, 0.5, 0.5]], "relaxed_in": "r²SCAN", "starting_structure": "a calculated one from the Open Quantum Materials Database", "slab": {"atoms": 16, "thickness_A": 16.9, "surface_cell": {"a": 3.96, "b": 3.96, "gamma": 90.0}}}, "values": {"mean_surface_energy_J_per_m2": 1.75, "work_function_eV": [4.09, 4.4], "mean_tensile_surface_stress_averaged_over_directions_N_per_m": 2.2, "outer_atoms_move_out_from_slab_middle_A": [{"Sc": 0.07, "Rh": -0.1}, {"Au": -0.05}]}, "ground_state": {"method": "r²SCAN", "program": "dft", "energy_above_hull_meV_per_atom": 0, "magnetic_order": "none"}, "notes_on_the_results": {"notes": ["Another cut of this face gives 1.68 J/m²."]}, "run_times": {"this_property": ["The learned potential PET-OMat, first guess at the structure, which DFT may not use (4 atoms): 12 s on 4 vCPUs (AMD EPYC).", "The learned potential PET-OMat, screening and relaxations of candidate slabs, 3 runs (at most 112 atoms): from 24 s (1 face) to 2.4 min (13 faces) on 16 vCPUs, summing to 3.3 min.", "r²SCAN relaxation in a fixed cell, 5 runs (cell with vacuum): from 20 s (16 atoms, 100 k-points, 4 steps) to 1.8 min (32 atoms, 49 k-points, 4 steps) on 16 vCPUs, summing to 4.2 min.", "r²SCAN single point, 5 runs: from 8 s (8 atoms, 1,700 k-points) to 74 s (32 atoms, 100 k-points, cell with vacuum) on 16 vCPUs, summing to 3.6 min.", "r²SCAN single point, 5 runs: from 25 s (4 atoms, 3,136 k-points) to 2.0 min (16 atoms, 196 k-points, cell with vacuum) on 4 vCPUs (Intel Xeon), summing to 5.1 min.", "Together these used 3.3 vCPU-hours.", "These runs were for 5 cuts of its faces together."]}}